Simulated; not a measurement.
{"formula": "BiTeO4", "space_group": "C2", "property": "point defect", "of": {"defect": "S on O's site", "site": ["O", "4c", 0.0989, 0.3019, 0.3584]}, "method": {"name": "r²SCAN supercell at one k-point, searched from several starting structures in PBEsol, relaxed in VASP, given its energies by single points in our DFT code, corrected for its size, and set against HSE06's band edges", "program": "VASP 6.6.1 for the supercells' structures, with our DFT code for their energies, our DFT code for the band edges and the permittivity, and pydefect 0.10.1 for the correction", "known_error": "This sort of defect wasn't checked systematically, but donors' levels deeper than 0.1 eV were 0.4 eV from measured ones on average, and anion vacancies' 0.6 eV; formation energies were 0.5 eV off for Schottky and Frenkel pairs, nearly all in halides, and a like calculation of neutral oxygen vacancies was 0.8 eV off. All those tests but the oxygen vacancies' had VASP's energies for the supercells, and not our DFT code's. The cells weren't relaxed again in our DFT code, which would usually change the energies only slightly."}, "notes": ["An electron that might trap itself beside it wasn't sought. Only the nearest neighbours are listed, so longer bonds may be left out. In such a compound of Bi, HSE06's gap may be too wide as well as too narrow, and the levels' depths err with it. The edges' error also passes into the formation energies of charged states, and of those with a shallow or localised carrier.", "The remaining notes are on the crystal's structure and ground state.", "With spin–orbit coupling a gap in r²SCAN is usually too narrow, so it needn't be nearer the real one than the gap without."], "caution": "Some of these results are doubtful; see the notes after them.", "values": {"host_band_gap_eV": 3.74, "stable_charges": null, "transition_levels": [{"charges": "+4/0", "above_valence_band_eV": 1.56, "below_conduction_band_eV": 2.18}], "formation_energy_with_fermi_level_at_valence_band_top_eV": {"+4": null, "+1": 3.72, "0": 4.65}, "formation_energy_with_fermi_level_in_mid_gap_eV": 4.65, "growth_for_these_energies": {"favours_the_defect": "most", "chemical_potentials_from_elements_at_0_K_eV": {"S": -3.0, "O": -1.19}, "in_equilibrium_with": ["solid Bi₂O(TeO₃)₂ from the Materials Project", "solid Bi₂(SO₄)(TeO₃)₂ from OQMD"]}}, "structure": {"cell": {"a": 12.788, "b": 5.608, "c": 10.306, "beta": 114.56}, "sites": [["Bi", "2a", 0, 0, 0], ["Bi", "2b", 0, 0.0673, 0.5], ["Bi", "4c", 0.2251, 0.5085, 0.0986], ["Te", "4c", -0.0006, 0.552, 0.2493], ["Te", "4c", 0.2328, 0.6301, 0.6354], ["O", "4c", 0.0685, 0.767, 0.4058], ["O", "4c", 0.0784, 0.331, 0.9065], ["O", "4c", 0.1003, 0.6675, 0.1662], ["O", "4c", 0.0989, 0.3019, 0.3584], ["O", "4c", 0.1033, 0.7924, 0.874], ["O", "4c", 0.111, 0.4527, 0.6699], ["O", "4c", 0.1833, 0.9416, 0.6541], ["O", "4c", 0.1849, 0.148, 0.1585]], "relaxed_in": "r²SCAN", "starting_structure": "a calculated one from the Alexandria database"}, "ground_state": {"method": "r²SCAN", "program": "our DFT code", "energy_above_hull_meV_per_atom": 0, "magnetic_order": "none"}, "notes_on_the_results": {"notes": ["Charges from +4 to −2 were calculated, in a supercell of 72 atoms whose images lie 10.3 Å apart. There, at one mean-value k-point, away from Γ, VASP relaxed 28 defect structures with PBEsol, and then, with r²SCAN, the best at each charge that the defect held. A relaxation stops, often at its first step in the second functional, once it is predicted to gain under 4 meV more in the first or 8 meV in the second, and that gain is counted. One that runs out of steps may have up to 50 meV left. The size correction (after Kumagai and Oba) uses a static permittivity of 24 to 67 by axis. Of three sites it is on the one that is lowest at a charge of 0, by 0.28 and 0.46 eV in PBEsol. Its other charges were started only there, and on another site its levels may differ. Of the eight sites that O has, only three were calculated.", "Aligned by the mean electrostatic potential, HSE06's valence-band top lies 0.51 eV below r²SCAN's, and its conduction-band bottom 0.27 eV above r²SCAN's, whose gap is 2.96 eV with the supercell's settings. These values leave out spin–orbit coupling, which narrows the ground state's gap by 0.18 eV. Unless it is said below, a deep level stays put while those edges move, so its depth changes by that edge's shift.", "The formation energies and levels are from single points in our DFT code with r²SCAN, at the same k-point, on the structures that VASP relaxed: the perfect cell's and the defect's at charges of +4, +3, +2, +1, 0, −1 and −2, and also as the trapped hole distorts it. The elements' energies are our DFT code's too, as the chemical potentials are. The structures, the spins and the orbitals that decide which states count are VASP's. So are r²SCAN's own gap and band edges above.", "The level (+4/0) takes more than one electron at once, but a charge between may be stable, so a negative U isn't shown.", "At a charge of 0, it has 2 Te at 2.35 to 2.54 Å and 1 Bi at 2.72 Å, where O had 2 Te at 1.91 to 2.33 Å and 1 Bi at 2.64 Å, and lies 0.3 Å off the site. At a charge of −2, it has 2 Te at 2.35 to 2.62 Å and 1 Bi at 2.74 Å, where O had 2 Te at 1.91 to 2.33 Å and 1 Bi at 2.64 Å, and lies 0.4 Å off the site. At a charge of +4, it has 3 O at 1.51 to 1.64 Å, where O had 1 Te at 1.91 Å (of which 1 Te is now 2.87 Å away), and lies 1.9 Å off the site, and one O atom has moved 1.3 Å off its site.", "The last two electrons at a charge of −2 were also put into the perfect crystal, with their distortion, and relaxed as the defect was. That test has VASP's energies. Their level there is 2.78 eV above the valence-band top. The defect's own level can't be set directly against that, since its size correction puts the whole charge at the guest. With the guest and the pair corrected as two point charges instead, the defect binds each electron 0.06 eV more deeply than the perfect crystal does. The crystal may also hold a deeper pair of another kind, which wasn't sought.", "At a charge of −2 the last two electrons are bound hardly more deeply, if at all, than a pair that the perfect crystal holds by itself. So they may well be the host's, and that charge isn't counted. Whether a charge more negative than 0 is stable isn't known, since that turns on an energy that this method can't give.", "These numbers aren't settled, and are only for information. With the Fermi level at the valence-band top, the formation energy came out at 7.96 eV at a charge of −1 and 10.01 eV at −2. Counted from the valence-band top, the runs put the level (0/−2) at 2.68 eV.", "O₂ is taken as no richer than at 1000 K and 1 bar, and all else is at 0 K. With the Fermi level near enough to the valence-band top its energy may be below zero, and if so it would form until it had pushed the Fermi level back.", "Another form of this crystal is 4 meV per atom lower, so this one may be unstable to a distortion that this supercell can't hold.", "At one or more charges, the potentials at the distant atoms, on which the correction for the supercell's size is aligned, disagree among themselves. So that correction is unusually uncertain there, and the values that it's likeliest to spoil aren't given.", "With two or more holes, this defect may have a lower structure than the search found, since the atoms around it can then bond or move in more ways than were tried. So the values that this is likeliest to change aren't given, and the others are for the structures that were found.", "The remaining notes are on the crystal's structure and ground state.", "Without spin–orbit coupling, a wide gap in r²SCAN of an oxide of Bi is typically within about 10% of the measured edge of absorption."]}, "run_times": {"this_property": ["Our DFT code, r²SCAN single point, 10 runs: from 22 s (24 atoms, 30 k-points) to 82 s (72 atoms, 1 k-point, spin-polarised, charged cell) on 4 vCPUs, summing to 7.7 min.", "Our DFT code, HSE06 single point with band energies (24 atoms, 30 k-points, bands at 4 k-points): 3.7 min on 16 vCPUs (AMD EPYC).", "Our DFT code, r²SCAN single point with band energies (24 atoms, 60 k-points, bands at 4 k-points): 12 s on 16 vCPUs (AMD EPYC).", "Our DFT code, r²SCAN single point with band energies (24 atoms, 60 k-points, bands at 13 k-points): 72 s on 4 vCPUs (Intel Xeon).", "Our DFT code, r²SCAN DFPT Γ-point phonons, permittivity and Born charges with their ground state (24 atoms, 30 k-points, further k-points of its own for the field's response): 97 s on 16 vCPUs (AMD EPYC).", "pydefect, finite-size charge corrections, 49 runs: 2 to 13 s each on 4 vCPUs, summing to 3.5 min.", "Its runs, timed or not, include those on the perfect crystal, and any on an element, but not those behind its hull of competing phases."]}}